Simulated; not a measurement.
{"formula": "ScHBr2", "space_group": "P6_3/mmc", "property": "refractive index and optical absorption", "method": {"name": "r²SCAN+rVV10 by independent particles, moved to HSE06's gap, without excitons, local fields, phonons or spin–orbit coupling", "program": "dft", "known_error": "In our tests on 54 crystals with direct gaps over 1.2 eV, it missed the refractive index measured below the gap by 3% on average, while Abbe numbers were about a quarter too high, and absorption near the edge was often only half the measured."}, "notes": ["Local fields would lower the index and the absorption most for light polarised perpendicular to its layers. In our tests on four layered semiconductors, that index less the one within the layers was 0.2 to 0.6 too high, so a large birefringence may be half the real one, and a small one many times too small or of the wrong sign.", "The onsets share the error of HSE06's gap. In our tests on 150 semiconductors to which it gave 1 to 4 eV, HSE06 missed the measured gap by 0.3 eV on average, and was up to about 1 eV too narrow in ionic ones.", "Coordinates of k are in the reciprocal axes of the conventional cell.", "The remaining notes are on the crystal's structure and ground state.", "The gap of a halide in r²SCAN+rVV10 is typically 25 to 35% too narrow, by our tests."], "values": {"refractive_index_at_long_wavelengths": 2.25, "electronic_permittivity": 5.08, "refractive_index_at_589_nm": 2.36, "refractive_index_at_589_nm_by_polarisation": {"across c": 2.41, "along c": 2.25}, "birefringence_at_long_wavelengths": 0.118, "birefringence_at_589_nm": 0.159, "abbe_number": 16, "onset_of_direct_absorption_at_1_per_μm_eV": 3.71, "onset_above_band_gap_eV": 0.18, "onset_of_direct_absorption_at_10_per_μm_eV": 3.84, "direct_absorption_at_589_nm_per_μm": 0, "efficiency_of_an_ideal_solar_cell_0.5_μm_thick_by_direct_absorption_percent": 0.5}, "structure": {"cell": {"a": 3.586, "c": 13.838}, "sites": [["Sc", "2b", 0, 0, 0.25], ["H", "2c", "1/3", "2/3", 0.25], ["Br", "4f", "1/3", "2/3", 0.6173]], "relaxed_in": "r²SCAN+rVV10", "starting_structure": "a calculated one from the Open Quantum Materials Database"}, "ground_state": {"method": "r²SCAN+rVV10", "program": "dft", "energy_above_hull_meV_per_atom": 0, "magnetic_order": "none"}, "notes_on_the_results": {"notes": ["Every transition is moved up by 0.70 eV, which makes the least direct gap 3.71 eV, as in HSE06. The band gap in HSE06 is 3.53 eV, and without phonons nothing is absorbed between the two.", "The transition across r²SCAN+rVV10's least direct gap, at a point near k = (0.08, 0, 0), is weak: its Kane energy 2|p|²/m is 0.01 eV, as a mean over polarisations (0.02 across c and 0.00 along c). The first transition at that point whose mean Kane energy is 1 eV or more lies 0.11 eV higher.", "Some polarisation reaches 1 per μm at 3.71 eV, and at 3.92 eV all of them do, a spread of 0.21 eV. By axis, it is first reached at 3.71 eV across c and 3.92 eV along c.", "Up to 11 eV, the mean ε₂, smoothed by 0.1 eV, has peaks of 4.0 at 4.2 eV, 8.7 at 5.7 eV, 3.5 at 8.2 eV and 2.9 at 9.4 eV."]}, "run_times": {"this_property": ["HSE06 single point with band energies (8 atoms, 98 k-points, bands at 2 k-points): 13 s on 16 vCPUs (Intel Xeon).", "r²SCAN+rVV10 single point with independent-particle optics (8 atoms, 128 k-points, 67 bands, k·p interpolation between the k-points): 27 s on 4 vCPUs (Intel Xeon).", "r²SCAN+rVV10 single point with independent-particle optics (8 atoms, 128 k-points, 1 k-point for the optics, 25 empty bands): 11 s on 4 vCPUs (Intel Xeon).", "Together these used 6.0 vCPU-minutes."]}}